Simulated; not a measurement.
{"formula": "C23H24Cl2CoN5O2P", "space_group": "P1", "property": "band gap", "method": {"name": "HSE06, without phonons or spin–orbit coupling", "program": "dft", "known_error": "In our tests on 44 magnetic insulators of 3d metals, HSE06 missed the measured gap, mostly an edge of absorption, by 0.7 eV on average, and was usually too wide."}, "notes": ["Excitations within a partly filled d shell can absorb light far below this gap.", "Coordinates of k are in the reciprocal axes of the conventional cell.", "The remaining notes are on the crystal's structure and ground state.", "r²SCAN+rVV10 can choose the wrong magnetic order, or give one to a crystal that really has none."], "caution": "The crystal's structure or ground state is in some doubt; see the notes after the results.", "values": {"band_gap_eV": 3.86, "gap_type": "direct", "valence_top_at": "zone-boundary point k = (0, 0, 0.5)", "conduction_bottom_at": "zone-boundary point k = (0, 0, 0.5)", "least_direct_gap_eV": 3.86}, "structure": {"cell": {"a": 7.634, "b": 8.444, "c": 10.607, "alpha": 103.53, "beta": 110.77, "gamma": 102.3}, "sites": [["N", "1a", 0, 0, 0], ["N", "1a", 0.0084, 0.5778, 0.6308], ["N", "1a", 0.3229, 0.5823, 0.7736], ["N", "1a", 0.6337, 0.4152, 0.5289], ["N", "1a", 0.6891, 0.5704, 0.513], ["H", "1a", 0.0113, 0.0767, 0.8268], ["H", "1a", -0.0384, 0.6582, 0.2094], ["H", "1a", 0.0723, 0.1351, 0.2137], ["H", "1a", 0.1043, 0.2664, 0.1092], ["H", "1a", 0.217, 1.019, 0.9236], ["H", "1a", 0.2252, 0.9969, 0.5746], ["H", "1a", 0.2744, 0.1561, 0.166], ["H", "1a", 0.2458, 0.9269, 0.3626], ["H", "1a", 0.2144, 0.4929, 0.3968], ["H", "1a", 0.358, 0.2488, 0.4852], ["H", "1a", 0.4485, 0.8629, 0.7136], ["H", "1a", 0.4741, 0.6421, 0.813], ["H", "1a", 0.4668, 0.2931, 0.7652], ["H", "1a", 0.4459, 0.5061, 0.1687], ["H", "1a", 0.5077, 0.8322, 0.0687], ["H", "1a", 0.517, 1.014, 0.2922], ["H", "1a", 0.5481, 0.7472, 0.4459], ["H", "1a", 0.694, 0.1488, 0.8758], ["H", "1a", 0.6739, 0.3567, 0.2786], ["H", "1a", 0.7922, 0.178, 0.1353], ["H", "1a", 0.8191, 0.9068, 0.0861], ["H", "1a", 0.8602, 0.8641, 0.477], ["H", "1a", 0.9836, 0.8567, 0.8071], ["H", "1a", 0.956, 0.4729, 0.9876], ["Co", "1a", 0.8424, 0.3052, 0.5982], ["C", "1a", 0.0563, 0.9878, 0.8818], ["C", "1a", 0.0772, 0.5919, 0.0542], ["C", "1a", 0.0813, 0.6962, 0.1787], ["C", "1a", 0.1189, 0.1473, 0.1294], ["C", "1a", 0.1637, 0.8783, 0.5895], ["C", "1a", 0.2049, 0.6556, 0.6887], ["C", "1a", 0.2313, 0.6404, 0.015], ["C", "1a", 0.2393, 0.8472, 0.2638], ["C", "1a", 0.2892, 0.8055, 0.6679], ["C", "1a", 0.3878, 0.7946, 0.0993], ["C", "1a", 0.3661, 0.4949, 0.4371], ["C", "1a", 0.3924, 0.8974, 0.2241], ["C", "1a", 0.4406, 0.4091, 0.9597], ["C", "1a", 0.4378, 0.3689, 0.4827], ["C", "1a", 0.5113, 0.3081, 0.8776], ["C", "1a", 0.5006, 0.4284, 0.1048], ["C", "1a", 0.5306, 0.6224, 0.4585], ["C", "1a", 0.6391, 0.2255, 0.9405], ["C", "1a", 0.6275, 0.3448, 0.1667], ["C", "1a", 0.6949, 0.2427, 0.0843], ["C", "1a", 0.8397, 0.8836, -0.0136], ["C", "1a", 0.8918, 0.6544, 0.559], ["C", "1a", 0.9591, 0.8038, 0.5332], ["P", "1a", 0.2465, 0.487, 0.8745], ["O", "1a", 0.0509, 0.3443, 0.7897], ["O", "1a", 0.7249, 0.761, 0.876], ["Cl", "1a", 0.6333, 0.0664, 0.5994], ["Cl", "1a", 0.943, 0.1959, 0.4257]], "relaxed_in": "r²SCAN+rVV10", "starting_structure": "a measured one from the Crystallography Open Database"}, "ground_state": {"method": "r²SCAN+rVV10", "program": "dft", "energy_above_hull_meV_per_atom": 217, "band_gap_eV": 1.95, "magnetic_order": "ferromagnetic", "kind_of_order_is_decided_in_this_method": false}, "notes_on_the_results": {"notes": ["Both edges belong to the minority spin.", "The valence bands are as high at the zone-boundary point k = (0.5, 0, 0), to within 0.01 eV.", "The remaining notes are on the crystal's structure and ground state.", "Its volume ends 5% smaller than in the measured structure from which it began. The calculation leaves out thermal and zero-point expansion.", "The magnetic order is undecided, since the lowest states are too close to rank with confidence. The spins lie 7.6 Å or more apart and hardly couple, so they would be paramagnetic at all but the lowest temperatures."]}, "run_times": {"this_property": ["HSE06 single point with band energies (58 atoms, 12 k-points, bands at 4 k-points, spin-polarised): 1.7 min on 32 vCPUs (Intel Xeon)."]}}